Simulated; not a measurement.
{"formula": "Ca2NbVO6", "space_group": "P2_1/c", "property": "Bader charges", "method": {"name": "r²SCAN+U (U = 1 eV on V), with Bader's analysis of the density", "program": "our DFT code", "known_error": "In our tests on over 100 crystals, our DFT code's and VASP's mean charges of an element differed by 0.01 e in the median, and by about 0.3 e at most, in perchlorates, where our DFT code's match a calculation with all the electrons."}, "notes": ["A Bader charge is not an oxidation state: in a salt it's usually smaller, and in an alloy it also counts how the atoms share the space.", "Our own script averages the atoms' charges, and gives any maximum of the density on a bond between two like atoms of a non-metal or metalloid to those atoms.", "The remaining notes are on the crystal's structure and ground state.", "In our tests on oxides, the gap in r²SCAN with a U missed measured ones by 0.5 eV on average, and was about as often too wide as too narrow.", "r²SCAN+U can choose the wrong magnetic order, or give one to a crystal that really has none."], "values": {"mean_charges_e": {"Ca": 1.6, "Nb": 2.82, "V": 1.98, "O": -1.34}, "mean_basin_volumes_Å3": {"Ca": 11.4, "Nb": 8.8, "V": 7.7, "O": 12.8}}, "structure": {"cell": {"a": 5.44, "b": 5.563, "c": 9.417, "beta": 125.25}, "sites": [["Ca", "4e", 0.2631, 0.048, 0.751], ["Nb", "2a", 0, 0, 0], ["V", "2d", 0.5, 0, 0.5], ["O", "4e", 0.1634, 0.0255, 0.2507], ["O", "4e", 0.2477, 0.7129, 0.0479], ["O", "4e", 0.3393, 0.2073, 0.0446]], "relaxed_in": "r²SCAN+U (U = 1 eV on V)", "starting_structure": "a calculated one from the Alexandria database"}, "ground_state": {"method": "r²SCAN+U", "program": "our DFT code", "energy_above_hull_meV_per_atom": 0, "magnetic_order": "antiferromagnetic"}, "run_times": {"this_property": ["Our DFT code, r²SCAN+U single point with Bader charges (40 atoms, 96 k-points, spin-polarised): 98 s on 16 vCPUs (AMD EPYC)."]}}